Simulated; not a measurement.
{"formula": "TbCu(SO4)(OH)3", "space_group": "Pnma", "property": "band gap", "method": {"name": "HSE06, without phonons or spin–orbit coupling", "program": "our DFT code", "known_error": "In our tests on nine magnetic oxides of copper, HSE06's gap was always wider than the measured one, by 1.4 eV on average."}, "notes": ["The least direct gap is taken within one spin.", "Real 4f levels can lie within the gap, and absorb light below it.", "Excitations within a partly filled d shell can absorb light far below this gap.", "Coordinates of k are in the reciprocal axes of the conventional cell.", "The remaining notes are on the crystal's structure and ground state.", "Tb is calculated as trivalent, with its 4f electrons held in the core, so their moment and levels are left out. Its PAW file is pslibrary's, regenerated with an added f projector that was set by agreement with VASP.", "r²SCAN can choose the wrong magnetic order, or give one to a crystal that really has none."], "caution": "The crystal's structure or ground state is in some doubt; see the notes after the results.", "structure": {"cell": {"a": 14.09, "b": 6.174, "c": 6.322}, "sites": [["Tb", "4c", 0.081, 0.25, 0.4356], ["Cu", "4a", 0, 0, 0], ["H", "4c", 0.1325, 0.25, -0.0414], ["H", "8d", 0.1012, 0.5719, 0.719], ["S", "4c", 0.3064, 0.25, 0.7312], ["O", "4c", 0.0801, 0.25, 0.0591], ["O", "4c", 0.2021, 0.25, 0.6988], ["O", "4c", 0.3575, 0.25, 0.5284], ["O", "8d", 0.0383, 0.512, 0.6999], ["O", "8d", 0.169, 0.5556, 0.3569]], "relaxed_in": "r²SCAN", "starting_structure": "a measured one from the Crystallography Open Database"}, "values": {"band_gap_eV": 4.15, "gap_type": "between opposite spins", "valence_top_at": "zone-boundary point k = (0, 0, 0.5)", "conduction_bottom_at": "Γ", "least_direct_gap_eV": 4.76, "least_direct_gap_at": "zone-boundary point k = (0, 0, 0.5)", "sizes_of_the_largest_moments_within_atomic_spheres_μB": {"Cu": 0.76}}, "ground_state": {"method": "r²SCAN", "program": "our DFT code", "energy_above_hull_meV_per_atom": 2, "band_gap_eV": 1.67, "magnetic_order_without_4f_moments": "ferromagnetic", "kind_of_order_is_decided_in_this_method": false}, "notes_on_the_results": {"notes": ["The valence top is in the majority spin, and the conduction bottom in the other.", "The remaining notes are on the crystal's structure and ground state.", "Tb's filled 4f level can really lie above the anions' bands, and narrow the gap greatly. Tb₂O₃'s measured optical gap is 3.8 eV (quoted by Gillen et al., arXiv:1208.0503), while in our test HSE06 gave 5.1 with Tb's 4f shell frozen.", "The magnetic order is undecided, since the lowest states are too close to rank with confidence."]}, "run_times": {"this_property": ["Our DFT code, HSE06 single point with band energies (52 atoms, 18 k-points, bands at 6 k-points, spin-polarised): 13 min on 32 vCPUs (AMD EPYC)."]}}